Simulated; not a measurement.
{"formula": "Rb2PuSi3O9", "space_group": "P6_3/m", "property": "relaxed structure and formation energy", "method": {"name": "r²SCAN", "program": "dft", "known_error": "On compounds of Pa to Cm in our tests, with or without rVV10, it missed over 50 measured formation enthalpies by 0.07 to 0.08 eV per atom and 147 volumes by 2.2% on average."}, "notes": ["A learned potential took the relaxation's first steps, and DFT finished it. No distortion of lower symmetry was looked for, except any that an order of spins or orbitals brings, so the crystal may be unstable against one.", "The values with spin–orbit coupling rest on a further run, with no atom moved and the spins started along c. All the others leave it out. With Pa to Cm we haven't tested the coupling's effect on the formation energy against measurement, and it can differ much between functionals and between programs.", "The hull is built from a list of measured and predicted phases of these elements, in the same method. Most of those were relaxed by a learned potential and then loosely by DFT, which in a few left the potential's cell as it was.", "In our tests the cohesive energies of Th to Cm missed by up to 1 eV per atom.", "The density takes Pu's mass number as 244.", "A label such as O1 counts that element's sites, in the structure's order.", "Our list of phases has no other structure of this formula, so none was compared.", "A partly filled 5f shell has several states in r²SCAN, and a calculation can end in one that is up to 0.1 eV per atom above the lowest, with another gap and another ranking of the magnetic orders.", "The moments on plutonium are the spins alone, without the orbital moment, which opposes the spin and is usually as large or larger. The real moments on plutonium, and their order, may be quite different, or they may vanish.", "Plutonium has no stable isotope, so this crystal is radioactive.", "r²SCAN can choose the wrong magnetic order, or give one to a crystal that really has none."], "caution": "Some of these results are doubtful; see the notes after them.", "values": {"formation_energy_eV_per_atom": -2.99, "energy_above_hull_meV_per_atom": 0, "cohesive_energy_eV_per_atom": 5.94, "band_gap_eV": 1.38, "gap_is_direct": true, "least_direct_gap_eV": 1.38, "density_g_per_cm3": 4.5, "volume_Å3_per_atom": 15.81, "magnetic_order": "ferromagnetic", "kind_of_order_is_decided_in_this_method": false, "net_moment_μB_per_formula_unit": 4.0, "formation_energy_with_spin_orbit_eV_per_atom": -3.003, "band_gap_with_spin_orbit_eV": 1.44, "dimensions_of_bonding": 3, "is_polar": false, "nearest_neighbours_Å": {"Si–O": 1.61, "Pu–O": 2.23, "Rb–O": 2.95}, "neighbours": {"Rb": "9 O (3 at 2.95, 3 at 3.23 and 3 at 3.39 Å) [3 more O at 3.61 Å]", "Pu": "6 O at 2.23 Å [PuO₆ octahedron]", "Si": "4 O (2 at 1.61, 1 at 1.65 and 1 at 1.66 Å) [SiO₄ tetrahedron, angles 106 to 116°]", "O1": "2 Si at 1.65 and 1.66 Å (134° apart) and 2 Rb at 3.39 Å", "O2": "1 Si at 1.61 Å, 1 Pu at 2.23 Å and 2 Rb at 2.95 and 3.23 Å"}, "shortest_distances_of_other_pairs_Å": {"Si–Si": 3.04, "Pu–Si": 3.64, "Rb–Si": 3.71}, "lowest_mixture_of_other_formulas": [{"formula": "Rb2Si4O9", "space_group": "P-1", "share_of_atoms": 0.5, "formation_energy_eV_per_atom": -2.859, "structure_is_by_analogy": true}, {"formula": "Rb2Si2O5", "space_group": "P2_1/c", "share_of_atoms": 0.3, "formation_energy_eV_per_atom": -2.729, "structure_is_by_analogy": true}, {"formula": "PuO2", "space_group": "Fm-3m", "share_of_atoms": 0.2, "formation_energy_eV_per_atom": -3.581, "structure_is_from": "the Materials Project"}], "energy_above_that_mixture_meV_per_atom": -27}, "structure": {"cell": {"a": 7.176, "c": 10.635}, "sites": [["Rb", "4f", "1/3", "2/3", 0.0578], ["Pu", "2b", 0, 0, 0], ["Si", "6h", 0.3942, 0.1327, 0.25], ["O", "6h", 0.4919, 0.395, 0.25], ["O", "12i", 0.0286, 0.7627, 0.6218]], "relaxed_in": "r²SCAN", "before_relaxation": {"source": "a guess, made by putting other elements into another crystal's structure, and relaxing or resizing it with learned potentials", "space_group": "P6_3/m", "cell": {"a": 7.262, "c": 10.58}, "sites": [["Rb", "4f", "1/3", "2/3", 0.0596], ["Pu", "2b", 0, 0, 0], ["Si", "6h", 0.3956, 0.136, 0.25], ["O", "6h", 0.4959, 0.3962, 0.25], ["O", "12i", 0.035, 0.7669, 0.621]]}}, "notes_on_the_results": {"notes": ["The lowest orders that were compared lie within 1 meV per magnetic atom of each other, so in this method the crystal would order only below about 10 K, if at all, unless other pairs of spins couple more strongly.", "Through its 6 O, Pu shares corners with 6 Si. Through its 4 O, Si shares corners with 2 Pu and 2 Si (Si–O–Si 134°). That count leaves out Rb.", "The formation energy is relative to bcc Rb, distorted δ-Pu (not its usual form, antiferromagnetic in r²SCAN, unlike the real metal), diamond Si and O₂ molecules.", "The relaxed crystal is itself among the listed phases, one built by analogy with a form of Rb₂ThSi₃O₉.", "The magnetic order is undecided, since the lowest states are too close to rank with confidence.", "The band gap is direct, at Γ. Both edges of the gap belong to the majority spin. The valence bands are as high at M, to within 0.01 eV. r²SCAN puts the filled 5f levels of plutonium too high and the empty ones too low, so the real gap may be much wider than r²SCAN's, as it was by 1.5 to 2 eV in our tests of three dioxides."]}, "run_times": {"relaxation_and_ground_state": ["The learned potential PET-OMat, first guess at the structure, which DFT may not use (30 atoms): 15 s on 4 vCPUs (AMD EPYC).", "r²SCAN single point, 8 runs (spin-polarised): from 27 s (30 atoms, 48 k-points) to 4.2 min (60 atoms, 72 k-points) on 16 vCPUs (Intel Xeon), summing to 12 min.", "r²SCAN single point, 3 runs (30 atoms, spin-polarised, light settings): from 67 s (18 k-points) to 81 s (32 k-points) on 4 vCPUs (Intel Xeon), summing to 3.7 min.", "r²SCAN relaxation (30 atoms, 48 k-points, spin-polarised, 7 steps): 2.5 min on 16 vCPUs (Intel Xeon).", "r²SCAN single point with band energies, 3 runs (30 atoms, spin-polarised): from 32 s (18 k-points, bands at 9 k-points) to 85 s (144 k-points, bands at 10 k-points) on 16 vCPUs (Intel Xeon), summing to 3.0 min.", "r²SCAN+SOC single point with band energies (30 atoms, 18 k-points, bands at 9 k-points): 4.5 min on 16 vCPUs (Intel Xeon).", "Together these used 6.1 vCPU-hours."]}}